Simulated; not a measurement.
{"formula": "PdGaSb", "space_group": "P4_2/mmc", "property": "relaxed structure and formation energy", "method": {"name": "r²SCAN", "program": "dft", "known_error": "On compounds other than oxides and halides in our tests, it missed measured formation enthalpies by 0.06 eV per atom and volumes by 1.6% on average. Its competing phases and elements may have used any of our builds. Put on one zero, their energies agreed within 0.13 meV per atom in nine of ten, but about one magnetic run in fifty ended in another state."}, "notes": ["A learned potential took the relaxation's first steps, and DFT finished it. No distortion of lower symmetry was looked for, except any that an order of spins or orbitals brings, so the crystal may be unstable against one.", "The values with spin–orbit coupling rest on a further run, with no atom moved. All the others leave it out.", "The hull is built from a list of measured and predicted phases of these elements, in the same method. Most of those were relaxed by a learned potential and then loosely by DFT, which in a few left the potential's cell as it was.", "In our tests the cohesive energies of 22 transition metals missed by 0.4 eV per atom on average, and a compound carries its elements' errors in proportion.", "The states at the Fermi level are averaged over about 0.1 eV.", "The formation energy is relative to fcc Pd (ferromagnetic in r²SCAN, unlike the real metal; the moments lower that metal by about 10 meV per Pd atom), α-Ga and rhombohedral Sb.", "Our list of phases has no other structure of this formula, so none was compared."], "values": {"formation_energy_eV_per_atom": -0.315, "energy_above_hull_meV_per_atom": 144, "cohesive_energy_eV_per_atom": 3.48, "band_gap_eV": 0.0, "states_at_fermi_level_per_eV_per_atom": 0.37, "unenhanced_sommerfeld_coefficient_mJ_per_K2_per_mol_of_atoms": 0.86, "density_g_per_cm3": 7.97, "volume_Å3_per_atom": 20.69, "magnetic_order": "none", "formation_energy_with_spin_orbit_eV_per_atom": -0.309, "band_gap_with_spin_orbit_eV": 0.0, "states_at_fermi_level_with_spin_orbit_per_eV_per_atom": 0.37, "dimensions_of_bonding": 3, "is_polar": false, "nearest_neighbours_Å": {"Pd–Ga": 2.72, "Pd–Sb": 2.72}, "neighbours": {"Pd": "4 Ga at 2.72 Å and 4 Sb at 2.72 Å", "Ga": "4 Pd at 2.72 Å, 4 Sb at 3.10 Å and 2 Ga at 3.23 Å", "Sb": "4 Pd at 2.72 Å, 4 Ga at 3.10 Å and 2 Sb at 3.23 Å"}, "lowest_mixture_of_other_formulas": [{"formula": "PdGa", "space_group": "P2_13", "share_of_atoms": 0.444, "formation_energy_eV_per_atom": -0.656, "structure_is_from": "the Materials Project"}, {"formula": "PdSb2", "space_group": "Pa-3", "share_of_atoms": 0.333, "formation_energy_eV_per_atom": -0.344, "structure_is_from": "the Materials Project"}, {"formula": "GaSb", "space_group": "F-43m", "share_of_atoms": 0.222, "formation_energy_eV_per_atom": -0.235, "structure_is_from": "the Materials Project"}], "energy_above_that_mixture_meV_per_atom": 144}, "structure": {"cell": {"a": 4.383, "c": 6.464}, "sites": [["Pd", "2c", 0, 0.5, 0], ["Ga", "2e", 0, 0, 0.25], ["Sb", "2f", 0.5, 0.5, 0.25]], "relaxed_in": "r²SCAN", "before_relaxation": {"source": "a calculated one from the Alexandria database", "space_group": "P4_2/mmc", "cell": {"a": 4.43, "c": 6.498}, "sites": [["Pd", "2c", 0, 0.5, 0], ["Ga", "2e", 0, 0, 0.25], ["Sb", "2f", 0.5, 0.5, 0.25]]}}, "notes_on_the_results": {"notes": ["No lower state came from starting with parallel spins."]}, "run_times": {"relaxation_and_ground_state": ["The learned potential PET-MAD, first guess at the structure, which DFT may not use (6 atoms): 14 s on 4 vCPUs (AMD EPYC).", "r²SCAN single point, 5 runs (6 atoms): from 10 s (72 k-points, spin-polarised) to 18 s (720 k-points) on 4 vCPUs (Intel Xeon), summing to 71 s.", "r²SCAN relaxation (6 atoms, 294 k-points, 4 steps): 17 s on 4 vCPUs (Intel Xeon).", "r²SCAN relaxation (6 atoms, 720 k-points, 5 steps): 8 s on 16 vCPUs (Intel Xeon).", "r²SCAN single point with band energies (6 atoms, 384 k-points, bands at 179 k-points): 17 s on 4 vCPUs (Intel Xeon).", "r²SCAN single point with density of states (6 atoms, 245 k-points, 1,960-point k-mesh for the density of states): 16 s on 4 vCPUs (Intel Xeon).", "r²SCAN+SOC single point with density of states (6 atoms, 245 k-points, 1,960-point k-mesh for the density of states): 23 s on 16 vCPUs (Intel Xeon).", "Together these used 17 vCPU-minutes."]}}